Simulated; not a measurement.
{"formula": "PdSO3", "space_group": "P2_1/m", "property": "band gap under pressure", "method": {"name": "r²SCAN+rVV10, from cells of slightly less and more volume with the shape and atoms relaxed, at 0 K", "program": "dft", "known_error": "In our tests of r²SCAN on nine mostly stiff crystals without moments, the gap's dE/d ln V was on average 1.0 eV from the measured one and its dE/dP 7 meV per GPa, though a soft crystal's error per GPa can be many times that."}, "notes": ["Its molecules, chains or layers are only weakly bound to one another, so the modulus, and any slope per GPa, is rough."], "caution": "Some of these results are doubtful; see the notes after them.", "structure": {"cell": {"a": 5, "b": 6.343, "c": 5.042, "beta": 119.34}, "sites": [["Pd", "2e", 0.157, 0.25, 0.3517], ["S", "2e", 1.0114, 0.25, 0.6906], ["O", "2e", 0.2816, 0.25, 1.001], ["O", "4f", 0.1983, 0.5679, 0.3555]], "relaxed_in": "r²SCAN+rVV10", "starting_structure": "a calculated one from the Alexandria database"}, "values": {"gap_slope_with_pressure_meV_per_GPa": -21.5, "gap_slope_with_log_volume_eV": 0.64, "least_direct_gap_slope_with_log_volume_eV": -0.16, "hydrostatic_bulk_modulus_GPa": 29.9}, "ground_state": {"method": "r²SCAN+rVV10", "program": "dft", "energy_above_hull_meV_per_atom": 53, "band_gap_eV": 1.07, "magnetic_order": "none"}, "notes_on_the_results": {"notes": ["With 2% less and more volume (steps of 0.02 in ln V), and the shape and atoms relaxed, the pressure changes by +0.65 and −0.55 GPa, which is a bulk modulus of 29.9 GPa. Each 1% of volume changes a by 0.77%, b by 0.04% and c by 0.16%, and the angles too.", "The r²SCAN+rVV10 gap changes by −14 meV when squeezed and by +12 meV when stretched, so dE/d ln V is 0.64 eV and dE/dP is −21.5 meV per GPa.", "The least direct gap changes by +2 meV when squeezed and by −4 meV when stretched, so its dE/d ln V is −0.16 eV and its dE/dP is 5.3 meV per GPa.", "A slope of under 1 eV in the volume is within the method's error, so even its sign is unsure.", "The remaining notes are on the crystal's structure and ground state.", "Learned potentials relaxed some other structures of this formula and put them higher, and DFT didn't calculate them, so one may still be lower.", "In our tests on compounds of Rh, Ir, Pd, Pt or Au with oxygen or a halogen, so narrow a gap in r²SCAN+rVV10 was typically 45 to 65% narrower than HSE06's, which may itself be too wide."]}, "run_times": {"this_property": ["r²SCAN+rVV10 relaxation in a fixed cell, 9 runs (10 atoms, 288 k-points): from 9 s (1 step) to 23 s (6 steps) on 16 vCPUs (AMD EPYC), summing to 2.3 min.", "r²SCAN+rVV10 single point with band energies, 3 runs (10 atoms, bands at 73 k-points): from 12 s (72 k-points) to 12 s (60 k-points) on 4 vCPUs (AMD EPYC), summing to 36 s.", "Together these used 39 vCPU-minutes."]}}